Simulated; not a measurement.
{"formula": "La2Co", "space_group": "P-1", "property": "orbital make-up of the electronic states", "method": {"name": "r²SCAN, with Löwdin's projections of the states", "program": "our DFT code", "known_error": "In our tests on 61 crystals, our DFT code and VASP agreed within 0.05 eV on a centre and 1 point on a share nine times in ten, but another choice of orbitals often changes a share by 10 to 60% of itself, and typically moves a centre by 0.1 eV, or by 0.3 for an early metal's d and 0.7 for a metal's p."}, "notes": ["Our DFT code projects the states on free atoms' orbitals, made orthogonal by Löwdin's method, and our own script averages over energy, so counts and shares are approximate.", "A shell's centre is the mean energy of the middle 80% of its filled states, over all its element's atoms, and its marks are the means around their 10% and 90% points. Its count includes its share of the bonds, so a formally empty shell has one too.", "Energies are from the Fermi level, and states are counted down to −12 eV, or −17 for La 5d. A shell may have gaps between its marks, so its centre is a mean and needn't be a level. Weight in a distant band can pull a mark far out, and the centre too.", "Densities of states are of both spins, and are converged to about 5%, except beside narrow peaks and in dips. Those at the Fermi level are averaged over about 0.1 eV, so beside a steep edge they take in its tail.", "The rest of the states lies in shells that aren't named, such as most elements' outer s, or in no orbital, as between the atoms. Most metals' empty p shells aren't projected on, so their neighbours' counts and shares take in part of that weight.", "The d shell of La is wide enough to take in part of the neighbours' states, so its weight in the filled states and at the Fermi level can be too high.", "The f shell of La is empty in the free atom, so its count is mixed in from other states, and its weight in the filled states and at the Fermi level depends much on the projection.", "The remaining notes are on the crystal's structure and ground state.", "r²SCAN puts the magnetic metals Cr, Fe and Co too low in energy beside many of their compounds, so one that has been made can seem unstable, most of all where that element is among its competing phases.", "r²SCAN can give a metal moments that are too large, or that the real one lacks, and can choose the wrong order."], "structure": {"cell": {"a": 4.076, "b": 6.225, "c": 7.19, "alpha": 102.98, "beta": 100.64, "gamma": 92.32}, "sites": [["La", "2i", 0.0501, 0.3017, 0.2119], ["La", "2i", 0.359, 0.1959, 0.6873], ["Co", "2i", 0.2832, 0.6688, 0.5338]], "relaxed_in": "r²SCAN", "starting_structure": "a calculated one from the Alexandria database"}, "values": {"filled_shells": {"La 5d": {"electrons_per_atom": 2.3, "centre_eV": -1.53, "lower_mark_eV": -2.8, "upper_mark_eV": -0.3}, "La 4f": {"electrons_per_atom": 0.2, "centre_eV": -1.39, "lower_mark_eV": -2.5, "upper_mark_eV": -0.3}, "Co 3d": {"electrons_per_atom": 7.9, "centre_eV": -1.71, "lower_mark_eV": -2.5, "upper_mark_eV": -0.9}}, "states_at_the_fermi_level_per_eV_per_atom": 0.65, "mean_states_per_eV_per_atom_in_ranges_from_the_fermi_level": {"−1.5 to 0 eV": 1.35, "−0.3 to 0 eV": 0.76, "0 to 0.3 eV": 0.86, "0 to 1.5 eV": 1.26}, "shares_at_the_fermi_level_percent": {"La 5d": 60, "Co 3d": 16, "La 4f": 5, "the rest": 18}, "states_at_the_fermi_level_per_eV_per_atom_of_its_element": {"La 5d": 0.59, "La 4f": 0.053, "Co 3d": 0.31}}, "ground_state": {"method": "r²SCAN", "program": "our DFT code", "energy_above_hull_meV_per_atom": 56, "magnetic_order": "ferromagnetic"}, "notes_on_the_results": {"notes": ["Within 1.5 eV of the Fermi level the density of states, per eV and atom and averaged over about 0.1 eV, is highest (2.34) at the lower end of that range. Within 1.5 eV of the Fermi level it is lowest (0.65) at the Fermi level.", "The remaining notes are on the crystal's structure and ground state.", "Another structure of this formula, one from Alexandria in space group Pnma, lies 27 meV per atom below the crystal."]}, "run_times": {"this_property": ["Our DFT code, r²SCAN single point with density of states (6 atoms, 270 k-points, 1,870-point k-mesh for the density of states, spin-polarised): 3.2 min on 16 vCPUs (Intel Xeon)."]}}